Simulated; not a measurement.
{"formula": "CoNi2Ir", "space_group": "P2/m", "property": "orbital make-up of the electronic states", "method": {"name": "r²SCAN, with Löwdin's projections of the states", "program": "our DFT code", "known_error": "In our tests on 61 crystals, our DFT code and VASP agreed within 0.05 eV on a centre and 1 point on a share nine times in ten, but another choice of orbitals often changes a share by 10 to 60% of itself, and typically moves a centre by 0.1 eV, or by 0.3 for an early metal's d and 0.7 for a metal's p."}, "notes": ["Our DFT code projects the states on free atoms' orbitals, made orthogonal by Löwdin's method, and our own script averages over energy, so counts and shares are approximate.", "A shell's centre is the mean energy of the middle 80% of its filled states, over all its element's atoms, and its marks are the means around their 10% and 90% points. Its count includes its share of the bonds, so a formally empty shell has one too.", "Energies are from the Fermi level, and states are counted down to −12 eV. A shell may have gaps between its marks, so its centre is a mean and needn't be a level. Weight in a distant band can pull a mark far out, and the centre too.", "Densities of states are of both spins, and are converged to about 5%, except beside narrow peaks and in dips. Those at the Fermi level are averaged over about 0.1 eV, so beside a steep edge they take in its tail.", "The rest of the states lies in shells that aren't named, such as most elements' outer s, or in no orbital, as between the atoms. Most metals' empty p shells aren't projected on, so their neighbours' counts and shares take in part of that weight.", "These states are calculated without spin–orbit coupling, which would split Ir 5d.", "The remaining notes are on the crystal's structure and ground state.", "r²SCAN puts the magnetic metals Cr, Fe and Co too low in energy beside many of their compounds, so one that has been made can seem unstable, most of all where that element is among its competing phases.", "r²SCAN can give a metal moments that are too large, or that the real one lacks, and can choose the wrong order."], "values": {"filled_shells": {"Co 3d": {"electrons_per_atom": 7.7, "centre_eV": -2.8, "lower_mark_eV": -5.1, "upper_mark_eV": -0.7}, "Ni 3d": {"electrons_per_atom": 8.8, "centre_eV": -2.26, "lower_mark_eV": -4.4, "upper_mark_eV": -0.8}, "Ir 5d": {"electrons_per_atom": 8.0, "centre_eV": -3.76, "lower_mark_eV": -6.1, "upper_mark_eV": -0.8}}, "states_at_the_fermi_level_per_eV_per_atom": 0.95, "mean_states_per_eV_per_atom_in_ranges_from_the_fermi_level": {"−1.5 to 0 eV": 1.48, "−0.3 to 0 eV": 0.99, "0 to 0.3 eV": 0.94, "0 to 1.5 eV": 0.86}, "shares_at_the_fermi_level_percent": {"Ni 3d": 47, "Co 3d": 25, "Ir 5d": 21, "the rest": 7}, "states_at_the_fermi_level_per_eV_per_atom_of_its_element": {"Co 3d": 0.97, "Ni 3d": 0.89, "Ir 5d": 0.79}}, "structure": {"cell": {"a": 4.371, "b": 2.581, "c": 4.383, "beta": 108.24}, "sites": [["Co", "1a", 0, 0, 0], ["Ni", "1f", 0, 0.5, 0.5], ["Ni", "1g", 0.5, 0, 0.5], ["Ir", "1e", 0.5, 0.5, 0]], "relaxed_in": "r²SCAN", "starting_structure": "a calculated one from the Alexandria database"}, "ground_state": {"method": "r²SCAN", "program": "our DFT code", "energy_above_hull_meV_per_atom": 43, "magnetic_order": "ferromagnetic"}, "notes_on_the_results": {"notes": ["Within 1.5 eV of the Fermi level the density of states, per eV and atom and averaged over about 0.1 eV, is highest (2.19) at the lower end of that range. Within 1.5 eV of the Fermi level it is lowest (0.39) at the upper end of that range."]}, "run_times": {"this_property": ["Our DFT code, r²SCAN single point with density of states (4 atoms, 1,134 k-points, 6,400-point k-mesh for the density of states, spin-polarised): 46 s on 16 vCPUs (AMD EPYC)."]}}